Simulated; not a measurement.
{"formula": "CuCrZrS4", "space_group": "Cm", "property": "electric field gradients and quadrupole couplings", "method": {"name": "r²SCAN", "program": "dft", "known_error": "In our tests on 74 crystals, none a known magnet or with a U, 83 quadrupole couplings lay typically 10% from the measured ones, but small ones can be far off, and in four salts with nearly degenerate d orbitals Fe's Mössbauer splittings were mostly 1.6 to 3 times too large."}, "notes": ["The gradients are for atoms at rest. Vzz is the tensor's principal value of largest size. A coupling is the size of eQVzz/h, for the isotope's tabulated quadrupole moment Q (Stone, IAEA, INDC(NDS)-0833, 2021). A site's number counts its element's sites in the structure's order.", "The gradients are those of the magnetic state, whose order, uneven filling of the orbitals or slight distortion can give a site a gradient or an asymmetry that the structure's symmetry forbids. Where it makes a site's atoms differ, the largest is given. An NQR line leaves out the hyperfine field of that order, which would split it.", "The remaining notes are on the crystal's structure and ground state.", "r²SCAN can choose the wrong magnetic order, or give one to a crystal that really has none."], "caution": "Some of these results are doubtful; see the notes after them.", "values": {"sites": {"Cu": {"Vzz_1e21_V_per_m2": -3.13, "asymmetry": 0.07, "Vzz_axis": "along a (towards a neighbouring S)", "isotope": "63Cu", "quadrupole_coupling_size_MHz": 16.7, "highest_NQR_line_MHz": 8.34}, "Cr": {"Vzz_1e21_V_per_m2": -2.07, "asymmetry": 0.3, "isotope": "53Cr", "quadrupole_coupling_size_MHz": 7.5, "highest_NQR_line_MHz": 3.81}, "Zr": {"Vzz_1e21_V_per_m2": 3.38, "asymmetry": 0.67, "isotope": "91Zr", "quadrupole_coupling_size_MHz": 14.4, "highest_NQR_line_MHz": 4.01}, "S1": {"Vzz_1e21_V_per_m2": 4.53, "asymmetry": 0.77, "isotope": "33S", "quadrupole_coupling_size_MHz": 7.6, "highest_NQR_line_MHz": 4.16}, "S2": {"Vzz_1e21_V_per_m2": 5.02, "asymmetry": 0.37, "isotope": "33S", "quadrupole_coupling_size_MHz": 8.43, "highest_NQR_line_MHz": 4.31}, "S3": {"Vzz_1e21_V_per_m2": 4.53, "asymmetry": 0.87, "isotope": "33S", "quadrupole_coupling_size_MHz": 7.6, "highest_NQR_line_MHz": 4.25}, "S4": {"Vzz_1e21_V_per_m2": -4.46, "asymmetry": 0.03, "isotope": "33S", "quadrupole_coupling_size_MHz": 7.48, "highest_NQR_line_MHz": 3.74}}}, "structure": {"cell": {"a": 12.549, "b": 3.599, "c": 6.189, "beta": 98.67}, "sites": [["Cu", "2a", 0, 0, 0], ["Cr", "2a", 0.2179, 0, 0.0656], ["Zr", "2a", 0.712, 0, 0.5578], ["S", "2a", 0.0973, 0, 0.7097], ["S", "2a", 0.3265, 0, 0.4224], ["S", "2a", 0.5959, 0, 0.1819], ["S", "2a", 0.8229, 0, 0.9479]], "relaxed_in": "r²SCAN", "starting_structure": "a calculated one from the Alexandria database"}, "ground_state": {"method": "r²SCAN", "program": "dft", "energy_above_hull_meV_per_atom": 52, "magnetic_order": "antiferromagnetic"}, "notes_on_the_results": {"notes": ["By Löwdin's projections, Cu's d orbitals hold 9.76 electrons, and dxy + dx²−y² − (dxz + dyz)/2 − dz² is +0.06, with z along the axis of Vzz. These counts move charge from anions to cations, so they compare only between sites with like neighbours, and to about 0.03 electron. A positive imbalance makes Vzz more positive, but uneven p orbitals, which aren't counted, often outweigh it.", "Where the asymmetry is near 1, Vzz's sign and axis say little.", "The remaining notes are on the crystal's structure and ground state.", "The crystal lies 52 meV per atom above another structure of this formula, one from the Materials Project in space group Imma.", "Without a U, the gap in r²SCAN of a compound with moments on an open d shell can be several times too narrow."]}, "run_times": {"this_property": ["r²SCAN single point with electric field gradients (14 atoms, 144 k-points, spin-polarised): 23 s on 16 vCPUs (AMD EPYC).", "r²SCAN single point (14 atoms, 144 k-points, spin-polarised): 28 s on 16 vCPUs (AMD EPYC).", "Together these used 14 vCPU-minutes."]}}